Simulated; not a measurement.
{"formula": "Zr6Rh2N", "space_group": "C2/m", "property": "surface energy and work function", "of": {"face": "(0 0 1)", "termination": "Zr, with Rh at 1.60 Å beneath it as cut"}, "method": {"name": "r²SCAN on a slab", "program": "dft", "known_error": "In our r²SCAN tests, work functions were 0.2 eV too low on average and up to 0.7 (37 faces of 16 crystals), and five elements' mean surface energies within 21% of measurement; compounds' are untested."}, "notes": ["The surface stress is rough: in our test on one face of a metal, it went from 0.8 to 1.9 N/m with the mesh and the thickness.", "The cut breaks 37.3 Zr–Zr (3.13 to 3.42 Å) and 10.7 Zr–Rh (2.97 Å) bonds per nm², for the two new faces together.", "The slab is bare and stoichiometric. A learned potential (PET-OMat) chose its cut and starting positions, from which r²SCAN relaxed it. A reconstruction may have been missed, and no other thickness was tried."], "values": {"surface_energy_J_per_m2": 1.73, "work_function_eV": 2.97, "tensile_surface_stress_averaged_over_directions_N_per_m": 0.1, "outer_atoms_move_out_from_slab_middle_A": {"Zr": -0.26}}, "structure": {"cell": {"a": 11.229, "b": 3.344, "c": 9.028, "beta": 90.09}, "sites": [["Zr", "4i", 0.0649, 0, 0.7642], ["Zr", "4i", 0.3679, 0, 0.5557], ["Zr", "4i", 0.3688, 0, 0.9406], ["Rh", "4i", 0.2404, 0, 0.2667], ["N", "2a", 0, 0, 0]], "relaxed_in": "r²SCAN", "starting_structure": "a calculated one from the Alexandria database", "slab": {"atoms": 18, "thickness_A": 18.1, "surface_cell": {"a": 3.34, "b": 5.86, "gamma": 106.6}}}, "ground_state": {"method": "r²SCAN", "program": "dft", "energy_above_hull_meV_per_atom": 10, "magnetic_order": "none"}, "run_times": {"this_property": ["The learned potential PET-OMat, first guess at the structure, which DFT may not use (9 atoms): 10 s on 4 vCPUs (AMD EPYC).", "The learned potential PET-OMat, screening and relaxations of candidate slabs, 3 runs (at most 112 atoms): from 44 s (1 face) to 3.6 min (14 faces) on 16 vCPUs, summing to 5.2 min.", "r²SCAN relaxation in a fixed cell, 3 runs (cell with vacuum): from 19 s (18 atoms, 121 k-points, 6 steps) to 2.1 min (27 atoms, 44 k-points, 6 steps) on 16 vCPUs, summing to 3.4 min.", "r²SCAN single point, 6 runs: from 34 s (9 atoms, 1,360 k-points) to 66 s (27 atoms, 102 k-points, cell with vacuum) on 16 vCPUs (Intel Xeon), summing to 5.1 min.", "Together these used 3.7 vCPU-hours.", "These runs were for 3 cuts of its faces together."]}}